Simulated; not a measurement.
{"formula": "MgHg2S3", "space_group": "Cmc2_1", "property": "point defect", "of": {"defect": "Dy on Hg's site"}, "method": {"name": "r²SCAN+rVV10 supercell at one k-point, searched from several starting structures in PBEsol, corrected for its size, and set against HSE06's band edges, with the 4f electrons of Dy held in the core, as many as Dy³⁺ has", "program": "VASP 6.6.1, with our DFT code for the band edges and the permittivity, and pydefect 0.10.1 for the correction", "known_error": "This sort of defect wasn't checked systematically, but donors' levels deeper than 0.1 eV were 0.4 eV from measured ones on average, and anion vacancies' 0.6 eV; any level at which the 4f shell of Dy gains or loses an electron is missing, and so is any charge that needs one; formation energies were 0.5 eV off for Schottky and Frenkel pairs, nearly all in halides, and a like calculation of neutral oxygen vacancies was 0.8 eV off."}, "notes": ["Charges from +1 to −1 were calculated, in a supercell of 48 atoms whose images lie 9.8 Å apart. There, at one mean-value k-point, away from Γ, VASP relaxed nine defect structures with PBEsol, and then, with r²SCAN+rVV10, the best at each charge that the defect held. A relaxation stops, often at its first step in the second functional, once it is predicted to gain under 4 meV more in the first or 8 meV in the second, and that gain is counted. One that runs out of steps may have up to 50 meV left. The size correction (after Kumagai and Oba) uses a static permittivity of 12.3 to 14.3 by axis.", "Only the nearest neighbours are listed, so longer bonds may be left out.", "The remaining notes are on the crystal's structure and ground state.", "Without spin–orbit coupling, a narrow gap in r²SCAN+rVV10 of a compound of Sb, Te, Hg or Tl can be too wide as well as too narrow."], "caution": "Some of these results are doubtful; see the notes after them.", "values": {"stable_charges": null, "transition_levels": null, "formation_energy_with_fermi_level_at_valence_band_top_eV": null, "formation_energy_with_fermi_level_in_mid_gap_eV": null}, "structure": {"cell": {"a": 12.297, "b": 7.113, "c": 6.719}, "sites": [["Mg", "4a", 0, 0.1656, 0], ["Hg", "8b", 0.1652, 0.3282, 0.4989], ["S", "4a", 0, 0.1514, 0.3625], ["S", "8b", 0.1608, 0.3306, 0.8799]], "relaxed_in": "r²SCAN+rVV10", "starting_structure": "a calculated one from the Alexandria database"}, "ground_state": {"method": "r²SCAN+rVV10", "program": "our DFT code", "energy_above_hull_meV_per_atom": 53, "magnetic_order": "none"}, "notes_on_the_results": {"notes": ["The band edges are HSE06's, by our DFT code, 1.8 eV apart. Aligned by the mean electrostatic potential, HSE06's valence-band top lies 0.37 eV below r²SCAN+rVV10's, and its conduction-band bottom 0.25 eV above r²SCAN+rVV10's, whose gap is 1.13 eV with the supercell's settings. These values leave out spin–orbit coupling, which narrows the ground state's gap by 0.03 eV. Unless it is said below, a deep level stays put while those edges move, so its depth changes by that edge's shift.", "The defect's levels aren't settled, since at a charge of −1 the whole cell rearranged. Started from the same rearrangement, the perfect supercell gains nothing that matters in PBEsol, so the rearrangement is the defect's own, and reaches too far for this cell.", "The study goes on without counting those runs of the defect, so none of the numbers below is settled. That leaves no calculated state at a charge of −1, though one there may be stable. It may lie far lower, so any formation energy below may be far too high, and any charge beyond those that were calculated is a guess. As the Fermi level rises through the gap, the defect's charge goes from +1 to 0. (+1/0) is shallow: no deeper state of its electron was found, and a hydrogen-like model with a calculated band mass of 0.16 free-electron masses binds it by roughly 0.013 eV.", "At a charge of +1, it has 4 S at 2.60 Å, where Hg had 4 S at 2.56 Å.", "Formation energy, not settled: 0.48 eV with the Fermi level in mid-gap (−0.39 eV at the valence-band top and 1.34 eV at the conduction-band bottom), under the conditions of growth that favour the defect most, with chemical potentials, counted from the elements at 0 K, of −5.38 eV for Dy and 0.00 eV for Hg, in equilibrium with elemental Hg, solid HgS from the Materials Project and solid Dy₂S₃ from the Materials Project. Where the energy is below zero, the defect would form until it had moved the Fermi level. These energies put the crystal 53 meV per atom above its competing phases of other formulas, so it is taken as level with them, which narrows the chemical potentials' range or fixes them.", "At a charge of −1 at least one starting structure didn't settle, or rearranged the whole cell, and is left out. The 4f electrons of Dy are held in the core, so any band edge, level or trapping that they would bring is left out. At a charge of −1 the extra electrons spread widely from each of the search's usual starting structures that settled in PBEsol, whose conduction band lies too low. So three distorted starting structures were relaxed again at a k-point where that band lies 0.89 eV higher. The lowest structure that kept those electrons localised is the best at that charge back at the usual k-point, but its distortion reaches too far for this cell. A DX centre isn't ruled out.", "These further numbers aren't settled. A state at a charge of −1 isn't counted, since the whole cell rearranged. If it is counted, then by r²SCAN+rVV10's own states, at +1 and −1, the uncounted state at a charge of −1 misses being stable by 0.59 eV."]}, "run_times": {"this_property": ["Our DFT code, r²SCAN single point, 2 runs (12 atoms): 12 s (36 k-points) and 14 s (128 k-points) on 4 vCPUs (AMD EPYC).", "Our DFT code, r²SCAN single point with band energies, 2 runs (12 atoms, 36 k-points): 11 s (bands at 4 k-points) and 29 s (bands at 57 k-points) on 4 vCPUs (AMD EPYC).", "Our DFT code, HSE06 single point (12 atoms, 64 k-points): 79 s on 16 vCPUs (AMD EPYC).", "Our DFT code, r²SCAN single point with band energies (12 atoms, 64 k-points, bands at 4 k-points): 18 s on 4 vCPUs (AMD EPYC).", "Our DFT code, r²SCAN DFPT Γ-point phonons, permittivity and Born charges with their ground state (12 atoms, 96 k-points, 288-point k-mesh for the density and further k-points of its own for the field's response): 2.7 min on 16 vCPUs (AMD EPYC).", "pydefect, finite-size charge corrections, 10 runs: 2 to 3 s each on 4 vCPUs (AMD EPYC), summing to 21 s.", "Its runs, timed or not, include those on the perfect crystal, and any on an element, but not those behind its hull of competing phases."]}}